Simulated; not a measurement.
{"formula": "Sc4RuPd2Sn", "space_group": "R-3m", "property": "optical response and colour of a metal", "method": {"name": "r²SCAN", "program": "dft", "known_error": "In our tests on 21 metals, its reflectance near 633 nm missed the measured one by 4 percentage points in the median, but by 19 to 28 in copper, TiN and AuAl₂, and in an earlier test by 38 in VN."}, "notes": ["The spectrum is that of independent particles, without local fields or spin–orbit coupling. The free electrons' damping isn't calculated, but taken as 0.1 eV. The transitions between bands are smeared by 0.1 eV, and their lifetimes, which would smooth peaks and dips, are left out.", "A reflectance is a flat surface's at normal incidence, and the colour is that of its mirror reflection in daylight. They and ε are means over polarisations. The film is free-standing and has that mean ε, and the sunlight is AM1.5G. The sphere is far smaller than the wavelength, and a value for a range is a mean over photon energy. The dip is the lowest clear local minimum from 390 to 750 nm, and its place is only rough.", "The lowest plasmon is taken as the first energy at which ε₁ rises through zero with an ε₂ under 2, or under 5 if that zero is sharp. The strongest peak of energy loss can lie far higher. Over 8 eV ε₁ often grazes zero, so the plasmon can be many eV wide, and another zero could have counted. Its energy hasn't been tested against measurement."], "values": {"unscreened_plasma_energy_of_free_electrons_eV": 3.11, "least_unscreened_plasma_energy_over_polarisations_eV": 2.97, "polarisation_of_plasmon_and_onset": "none, as they are those of the mean ε", "lowest_plasmon_eV": 12.95, "interband_onset_eV": null, "reflectance_percent": {"450 nm": 46, "550 nm": 41, "633 nm": 39, "650 nm": 40}, "permittivity_at_633_nm": {"ε1": 2.3, "ε2": 10}, "dip_in_reflectance": {"wavelength_nm": 390, "reflectance_percent": 34}, "interband_ε2": {"0.5 eV": 112, "0.75 eV": 61, "1 eV": 27, "1.25 eV": 16, "1.5 eV": 11, "2 eV": 10, "3 eV": 8.9, "5 eV": 13}, "colour_CIELAB": {"L*": 70, "a*": -1, "b*": -4, "C*": 4}, "sunlight_absorbed_by_an_opaque_piece_percent": 44, "daylight_through_a_10_nm_film_percent": 35, "width_of_hyperbolic_range_eV": 0.0, "absorption_of_a_small_sphere_in_water_um2_per_um3": {"400 to 700 nm": 19, "700 to 1350 nm": 8.5}, "mean_interband_ε2_from_800_to_2500_nm": 39}, "structure": {"cell": {"a": 4.705, "c": 23.32}, "sites": [["Sc", "6c", 0, 0, 0.1149], ["Sc", "6c", 0, 0, 0.3682], ["Ru", "3a", 0, 0, 0], ["Pd", "6c", 0, 0, 0.249], ["Sn", "3b", 0, 0, 0.5]], "relaxed_in": "r²SCAN", "starting_structure": "a calculated one from the Alexandria database"}, "ground_state": {"method": "r²SCAN", "program": "dft", "energy_above_hull_meV_per_atom": 61, "magnetic_order": "none"}, "notes_on_the_results": {"notes": ["The free electrons' plasma energy is 3.11 eV (3.2 across c and 3.0 along c). The mean ε₁ first rises through zero at 1.83 eV, but with an ε₂ of 9.6 that is too damped to count as a plasmon. The lowest zero that is sharp, or has little loss, is the plasmon at 12.95 eV.", "Up to 8 eV, the mean ε₂ of the transitions between bands has local peaks of 14 at 2.6 eV and 16 at 3.8 eV. It is already over 1 at 0.3 eV, the lowest energy that is looked at, so no onset is given. A clear window, in which it stays under 1 just above the plasmon, is looked for only where the plasmon lies under 5 eV.", "At 633 nm, depending on the polarisation, it reflects 38% across c and 41% along c, a contrast of 3 points.", "Between 0.5 and 5 eV, a small sphere of it in water absorbs with its most prominent peak at 2.96 eV, where its cross-section for each volume is 27 μm² per μm³ and ε is 1.3 + 9.0i. By 5 eV that cross-section has risen further, to 41. The sphere's plasmon needs ε₁ near −3.5 and a small ε₂.", "From 3.86 eV to 4.38 eV, ε₁ is negative for one polarisation and positive for another, and that is the widest of several such stretches. But to count as hyperbolic it has to be larger in size than ε₂ in both, and no such range is 0.05 eV wide. Within that stretch it comes nearest at 3.92 eV, where ε is 1.1 + 14i across c and −1.2 + 16i along c."]}, "run_times": {"this_property": ["r²SCAN single point with independent-particle optics (8 atoms, 500 k-points, 135 bands, k·p interpolation between the k-points): 90 s on 4 vCPUs (AMD EPYC)."]}}